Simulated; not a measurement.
{"material": "amorphous Ge₃₆As₁₃Te₅₁", "family": "selector and phase-change alloys", "design": {"base": "Te", "second": "Ge", "second_percent": 36, "third": "As", "third_percent": 13, "fourth": null, "fourth_percent": 0}, "nominal_atomic_percent": {"As": 13.0, "Ge": 36.0, "Te": 51.0}, "method": "One cell of this glass, which learned potentials quenched from the melt and DFT then relaxed. One cell's values scatter about the glass's. The melts were cooled under a load, which was chosen to bring six trial glasses near their measured densities. So fast a quench leaves more disorder than a real glass has, and the composition may really crystallise or unmix. VASP then calculated the cells in r²SCAN+rVV10 at one k-point, without spin. A cell counts as relaxed if no force is over 0.15 eV/Å. A learned potential proposes how the ions follow a strain or a field, and directions in which it slides are pinned. That can leave one cell's modulus a fifth too high. The moduli are Voigt's averages, an upper bound. Neighbours are counted within 0.4 Å of the sum of their covalent radii but not across four-membered rings, and their means are over the atoms. The mean bond length averages each kind of bond's median. The formation energy is from the elements' crystals and molecules, whose runs had their own cutoff and k-meshes, with no correction. The electrons' responses are plain r²SCAN's. The spectrum is of independent electrons on a finer mesh, with the empty bands raised by HSE06's shift. Tauc's line is fitted where α is 100,000 to 400,000 per cm. The index is at 1550 nm, from that spectrum alone. The index leaves out the defects' absorption, below the Tauc gap or under 0.25 eV in r²SCAN. A nearly gapless cell's index can be a fifth from the others'.", "check_against_measurements": {"summary": "Against measurements on chalcogenide films and glasses, this method's mean error, and its root-mean-square error in a change, were: density 3% low and 4% (32 cases, and 1 with no value); Young's modulus 14% low and 20% (32 cases); index 7% high and 11% (18 cases); dielectric constant κ 4% high and 24% (8 cases, and 2 with no value); Tauc gap 22% low and 29% (27 cases). Over amorphous materials of all sorts, they were 1% high and 2% for 50 bond lengths, and 1% high and 13% for 53 coordination numbers. Between like materials the Tauc gap did no better than predicting no change. There were too few cases to judge dielectric constant κ. No formation energy or thermal conductivity was compared.", "properties": {"density": {"bar": "met", "least_change_taken_as_resolved": "10%"}, "Young's modulus": {"bar": "missed, with an error in a change of 20%, against a bar of 13% and 44% for predicting no change", "least_change_taken_as_resolved": "22%"}, "refractive index": {"bar": "missed, with an error in a change of 11%, against a bar of 3.5% and 22% for predicting no change", "least_change_taken_as_resolved": "13%"}, "mean bond length": {"bar": "missed, with an error in a change of 2.7% among films, against a bar of 2% and 22% for predicting no change", "least_change_taken_as_resolved": "4%"}, "mean coordination number": {"bar": "missed, with an error in a change of 13% (15% among films), against a bar of 10% and 69% for predicting no change", "least_change_taken_as_resolved": "17%"}}, "failed": {"Tauc gap, between like materials": "an error in a change of 29%, against a bar of 9% and 24% for predicting no change"}}, "atoms_in_the_cell": {"As": 14, "Ge": 36, "Te": 52}, "density_g_per_cm3": 5.286, "youngs_modulus_gpa": 23.392, "mean_coordination": 2.863, "mean_bond_length_angstrom": 2.634, "formation_energy_ev_per_atom": 0.076, "refractive_index": 4.461, "tauc_gap_ev": 0.417, "bulk_modulus_gpa": 19.393, "shear_modulus_gpa": 9.004, "hse06_gap_between_levels_at_gamma_ev": 0.572, "failures": ["It gave no response to a field. The electrons didn't reach self-consistency."], "structure_from_the_learned_potential": {"cubic_cell_side_angstrom": 14.701, "positions_angstrom": {"As": [[2.224, 1.615, 7.059], [5.706, 7.943, 12.762], [6.246, 13.259, 4.661], [12.176, 12.885, 0.557], [13.994, 8.361, 10.538], [0.518, 12.686, 11.12], [11.373, 11.437, 11.339], [11.679, 5.882, 1.528], [12.858, 13.357, 10.912], [14.377, 8.812, 1.362], [10.305, 6.432, 12.429], [3.196, 14.301, 6.009], [3.596, 7.003, 13.876], [6.302, 6.564, 4.56]], "Ge": [[0.551, 7.997, 8.406], [0.193, 0.129, 7.13], [6.282, 1.56, 14.131], [4.553, 12.789, 0.646], [13.109, 7.176, 0.059], [3.694, 7.85, 1.928], [11.709, 14.51, 2.499], [11.859, 4.47, 12.808], [7.663, 12.14, 12.005], [0.933, 10.224, 10.827], [4.45, 0.255, 3.852], [5.014, 6.412, 11.017], [5.801, 10.976, 3.534], [11.057, 2.763, 14.684], [11.704, 9.583, 6.177], [4.198, 4.955, 7.478], [0.379, 7.431, 3.249], [13.859, 8.248, 6.316], [10.757, 7.885, 2.564], [5.715, 1.031, 7.176], [4.174, 14.114, 11.025], [9.81, 2.736, 7.32], [9.7, 6.155, 0.075], [12.385, 9.995, 9.595], [7.539, 4.736, 9.212], [12.076, 3.814, 10.406], [4.366, 4.678, 13.886], [4.551, 10.084, 12.437], [14.105, 4.043, 7.393], [0.249, 0.6, 1.053], [4.024, 4.455, 4.877], [8.545, 14.094, 4.7], [12.587, 0.563, 8.051], [12.566, 14.266, 13.204], [8.257, 10.328, 9.021], [3.775, 1.282, 14.173]], "Te": [[2.519, 1.601, 1.791], [12.349, 5.728, 8.683], [9.433, 1.056, 2.902], [8.501, 0.424, 7.191], [4.912, 10.196, 5.997], [11.628, 8.56, 13.137], [14.263, 5.288, 13.445], [2.05, 5.734, 2.276], [13.352, 11.352, 7.612], [12.368, 9.926, 2.601], [7.755, 8.627, 5.338], [8.274, 9.337, 11.518], [4.959, 3.811, 1.612], [14.083, 2.242, 9.684], [1.717, 5.526, 8.504], [6.49, 4.617, 12.317], [3.919, 7.683, 4.882], [2.061, 10.034, 13.204], [2.514, 9.685, 8.807], [13.489, 6.048, 4.814], [13.362, 1.788, 2.706], [0.895, 13.524, 4.956], [6.612, 0.236, 11.788], [8.341, 4.702, 6.659], [1.014, 9.402, 4.845], [10.119, 7.106, 4.932], [12.226, 13.231, 4.734], [9.845, 2.496, 9.928], [12.033, 2.422, 6.064], [1.658, 13.464, 8.863], [9.859, 11.836, 4.802], [9.583, 12.6, 9.809], [6.139, 6.456, 1.818], [9.17, 13.081, 14.227], [14.369, 1.402, 13.324], [2.901, 13.603, 13.464], [5.029, 11.593, 10.365], [8.594, 3.839, 0.334], [6.335, 14.461, 1.484], [0.024, 12.72, 1.192], [10.409, 8.711, 8.449], [2.461, 6.386, 11.474], [6.417, 12.466, 7.154], [5.32, 3.042, 9.046], [5.907, 2.38, 4.823], [10.159, 0.639, 12.934], [5.714, 6.931, 8.544], [1.665, 3.189, 5.041], [6.067, 10.927, 14.409], [3.332, 11.886, 2.726], [2.697, 3.079, 12.657], [8.658, 8.4, 1.083]]}}, "structure_relaxed_by_dft": {"cubic_cell_side_angstrom": 14.79, "positions_angstrom": {"As": [[2.314, 1.703, 7.047], [5.668, 7.93, 12.909], [6.317, 13.226, 4.677], [12.206, 12.993, 0.521], [14.046, 8.425, 10.5], [0.457, 12.818, 11.187], [11.44, 11.502, 11.411], [11.738, 5.959, 1.568], [12.869, 13.484, 10.91], [14.422, 8.912, 1.287], [10.365, 6.433, 12.512], [3.228, 14.49, 5.89], [3.595, 6.941, 13.945], [6.169, 6.535, 4.62]], "Ge": [[0.512, 8.071, 8.353], [0.239, 0.236, 7.13], [6.383, 1.569, 14.171], [4.577, 12.797, 0.669], [13.17, 7.207, 0.054], [3.641, 7.905, 1.559], [11.776, 14.593, 2.505], [11.902, 4.456, 12.874], [7.64, 12.128, 12.142], [0.857, 10.348, 10.787], [4.647, 0.213, 3.817], [5.089, 6.386, 11.118], [5.751, 10.957, 3.547], [11.146, 2.832, 0.013], [11.759, 9.742, 6.199], [4.42, 5.033, 7.491], [0.387, 7.577, 3.2], [13.894, 8.325, 6.272], [10.81, 7.955, 2.619], [5.751, 0.929, 7.403], [4.215, 14.055, 11.082], [9.776, 2.699, 7.304], [9.766, 6.202, 0.094], [12.425, 10.092, 9.589], [7.636, 4.695, 9.42], [12.113, 3.866, 10.455], [4.45, 4.647, 14.005], [4.497, 10.057, 12.523], [14.087, 4.112, 7.488], [0.275, 0.633, 1.011], [4.265, 4.384, 4.834], [8.621, 14.108, 4.717], [12.669, 0.659, 8.037], [12.602, 14.38, 13.235], [8.275, 10.415, 9.122], [3.874, 1.255, 14.314]], "Te": [[2.599, 1.555, 1.856], [12.398, 5.819, 8.769], [9.497, 1.078, 2.967], [8.574, 0.306, 7.267], [4.962, 10.116, 6.044], [11.724, 8.551, 13.17], [14.312, 5.241, 13.594], [2.047, 5.841, 2.261], [13.375, 11.507, 7.624], [12.422, 10.026, 2.536], [7.727, 8.601, 5.403], [8.329, 9.337, 11.564], [4.922, 3.914, 1.741], [14.152, 2.344, 9.739], [1.863, 5.623, 8.573], [6.647, 4.639, 12.511], [3.85, 7.643, 5.1], [1.975, 10.095, 13.19], [2.387, 9.865, 8.716], [13.574, 6.166, 4.722], [13.512, 1.73, 2.775], [0.965, 13.57, 5.03], [6.623, 0.24, 11.818], [8.376, 4.794, 6.843], [0.969, 9.55, 4.836], [10.125, 7.114, 4.967], [12.269, 13.343, 4.771], [9.949, 2.439, 9.93], [12.082, 2.581, 6.11], [1.62, 13.775, 9.05], [9.969, 11.812, 4.926], [9.581, 12.667, 9.965], [6.067, 6.544, 1.855], [9.167, 13.363, 14.44], [14.44, 1.41, 13.365], [2.973, 13.693, 13.536], [5.137, 11.507, 10.44], [8.649, 3.903, 0.503], [6.412, 14.496, 1.489], [14.759, 12.84, 1.137], [10.434, 8.821, 8.422], [2.457, 6.359, 11.31], [6.728, 12.353, 7.113], [5.351, 3.061, 9.143], [6.027, 2.268, 5.007], [10.19, 0.767, 13.073], [5.936, 6.963, 8.716], [1.812, 3.376, 5.069], [6.018, 10.856, 14.549], [3.31, 11.965, 2.773], [2.765, 3.042, 12.795], [8.753, 8.451, 1.055]]}}, "run_times": ["melt and quench on a learned NEP in LAMMPS, and an anneal on PET-MAD-S 1.6, 6 runs (96 to 104 atoms): 912 to 1,028 s each on 4 vCPUs (AMD EPYC).", "r²SCAN+rVV10 relaxation in VASP, 6 runs (96 to 104 atoms): 619 to 1,237 s each on 16 vCPUs (AMD EPYC, Intel Xeon).", "r²SCAN response to a field in VASP, 3 runs (96 to 104 atoms): 2,269 to 2,852 s each on 16 vCPUs (AMD EPYC).", "r²SCAN+rVV10 force constants in VASP, 3 runs (96 to 104 atoms): 563 to 886 s each on 16 vCPUs (AMD EPYC, Intel Xeon).", "r²SCAN+rVV10 elastic constants in VASP, 6 runs (96 to 104 atoms): 794 to 1,702 s each on 16 vCPUs (AMD EPYC, Intel Xeon).", "HSE06 levels in VASP, 4 runs (96 to 104 atoms): 142 to 658 s each on 16 vCPUs (AMD EPYC).", "r²SCAN optical spectrum in VASP, 4 runs (96 to 104 atoms): 584 to 922 s each on 16 vCPUs (AMD EPYC, Intel Xeon).", "r²SCAN response to a field in VASP, with no result: 10,704 s on 16 vCPUs (AMD EPYC)."]}